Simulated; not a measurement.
{"formula": "BeSe", "space_group": "F-43m", "property": "refractive index and optical absorption", "method": {"name": "r²SCAN by independent particles, moved to HSE06's gap, without excitons, local fields, phonons or spin–orbit coupling", "program": "dft", "known_error": "In our tests on 54 crystals with direct gaps over 1.2 eV, it missed the refractive index measured below the gap by 3% on average, while Abbe numbers were about a quarter too high, and absorption near the edge was often only half the measured."}, "notes": ["The onsets share the error of HSE06's gap. In our tests on 150 semiconductors to which it gave 1 to 4 eV, HSE06 missed the measured gap by 0.3 eV on average, and was up to about 1 eV too narrow in ionic ones.", "The remaining notes are on the crystal's structure and ground state.", "The gap in r²SCAN is typically 20 to 30% too narrow, by our tests."], "caution": "Some of these results are doubtful; see the notes after them.", "structure": {"cell": {"a": 5.163}, "sites": [["Be", "4a", 0, 0, 0], ["Se", "4c", 0.25, 0.25, 0.25]], "relaxed_in": "r²SCAN", "starting_structure": "a calculated one from the Materials Project"}, "values": {"refractive_index_at_long_wavelengths": 2.36, "electronic_permittivity": 5.56, "refractive_index_at_589_nm": 2.44, "abbe_number": 25, "onset_of_direct_absorption_at_1_per_μm_eV": 5.4, "onset_above_band_gap_eV": 1.91, "onset_of_direct_absorption_at_10_per_μm_eV": 5.66, "direct_absorption_at_589_nm_per_μm": 0, "efficiency_of_an_ideal_solar_cell_0.5_μm_thick_by_direct_absorption_percent": 0.0}, "measured": ["Measured: electronic permittivity 6.1."], "ground_state": {"method": "r²SCAN", "program": "dft", "energy_above_hull_meV_per_atom": 0, "magnetic_order": "none"}, "notes_on_the_results": {"notes": ["Every transition is moved up by 0.34 eV, which makes the least direct gap 5.38 eV, as in HSE06. The band gap in HSE06 is 3.49 eV, and without phonons nothing is absorbed between the two.", "The transition across r²SCAN's least direct gap, at Γ, is allowed: its Kane energy 2|p|²/m is 18 eV, as a mean over polarisations. That is summed over the 3 transitions within about 0.03 eV of the lowest.", "Up to 12 eV, the mean ε₂, smoothed, has peaks of 25 at 7.1 eV and 13 at 8.0 eV.", "Spin–orbit coupling, which is left out, narrows the least direct gap by 0.15 eV, and may move the onsets by as much."]}, "run_times": {"this_property": ["HSE06 single point with band energies (2 atoms, 5×5×5 k-mesh, bands at 2 k-points): 4 s on 16 vCPUs (AMD EPYC).", "r²SCAN single point with independent-particle optics, 2 runs (2 atoms, 8×8×8 k-mesh): 2 s (1 k-point for the optics, 6 empty bands) and 4 s (8 empty bands) on 4 vCPUs (AMD EPYC).", "Together these used 88 vCPU-seconds."]}}